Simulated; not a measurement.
{"formula": "La5PtTe4", "space_group": "I4/mmm", "property": "electric field gradients and quadrupole couplings", "method": {"name": "r²SCAN+rVV10", "program": "dft", "known_error": "These runs use's own PAW data, which differ from the ground state's."}, "notes": ["The gradients are for atoms at rest. Vzz is the tensor's principal value of largest size. A coupling is the size of eQVzz/h, for the isotope's tabulated quadrupole moment Q (Stone, IAEA, INDC(NDS)-0833, 2021). A site's number counts its element's sites in the structure's order.", "Spin–orbit coupling is left out, which can move the gradients at and beside Pt and Te. In our tests it moved some heavy elements' by next to nothing, and Bi's in Bi₂Se₃ by over half.", "We haven't compared a gradient at Pt with measurement, so the known error doesn't cover it."], "values": {"sites": {"La1": {"Vzz_1e21_V_per_m2": 7.44, "asymmetry": 0.0, "isotope": "139La", "quadrupole_coupling_size_MHz": 37.1, "highest_NQR_line_MHz": 7.94}, "La2": {"Vzz_1e21_V_per_m2": 0.95, "asymmetry": 0.0, "isotope": "139La", "quadrupole_coupling_size_MHz": 4.72, "highest_NQR_line_MHz": 1.01}, "La3": {"Vzz_1e21_V_per_m2": 4.43, "asymmetry": 0.0, "isotope": "139La", "quadrupole_coupling_size_MHz": 22.1, "highest_NQR_line_MHz": 4.73}, "Pt": {"Vzz_1e21_V_per_m2": 50.8, "asymmetry": 0.0, "Vzz_axis": "along c (towards a neighbouring La)"}, "Te1": {"Vzz_1e21_V_per_m2": -2.71, "asymmetry": 0.0}, "Te2": {"Vzz_1e21_V_per_m2": 1.77, "asymmetry": 0.0}}}, "structure": {"cell": {"a": 4.532, "c": 31.751}, "sites": [["La", "2a", 0, 0, 0], ["La", "4e", 0, 0, 0.2049], ["La", "4e", 0, 0, 0.4121], ["Pt", "2b", 0, 0, 0.5], ["Te", "4e", 0, 0, 0.102], ["Te", "4e", 0, 0, 0.3072]], "relaxed_in": "r²SCAN+rVV10", "starting_structure": "a calculated one from the Alexandria database"}, "ground_state": {"method": "r²SCAN+rVV10", "program": "dft", "energy_above_hull_meV_per_atom": 45, "magnetic_order": "none"}, "notes_on_the_results": {"notes": ["By Löwdin's projections in the DFT code, Pt's d orbitals hold 8.97 electrons, and dxy + dx²−y² − (dxz + dyz)/2 − dz² is +0.17, with z along the axis of Vzz. These counts move charge from anions to cations, so they compare only between sites with like neighbours, and to about 0.03 electron. A positive imbalance makes Vzz more positive, but uneven p orbitals, which aren't counted, often outweigh it.", "The gradient at Pt is what is left of large parts that cancel.", "At La1, La2, La3, Te1 and Te2, a coarser mesh of k-points may change the gradient by up to a quarter, or by 0.04 × 10²¹ V/m² where it is small."]}, "run_times": {"this_property": ["r²SCAN+rVV10 single point with electric field gradients (10 atoms, 1,323 k-points): 2.7 min on 4 vCPUs (Intel Xeon).", "r²SCAN+rVV10 single point with electric field gradients on a coarser k-mesh as a check (10 atoms, 675 k-points): 2.0 min on 4 vCPUs (Intel Xeon).", "r²SCAN+rVV10 single point (10 atoms, 256 k-points): 45 s on 4 vCPUs (AMD EPYC).", "Together these used 22 vCPU-minutes."]}}